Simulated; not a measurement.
{"formula": "Y3Rh2In", "space_group": "P4/mmm", "property": "relaxed structure and formation energy", "method": {"name": "r²SCAN", "program": "dft", "known_error": "On alloys and other crystals with few anions or none in our tests, it missed measured formation enthalpies by 0.05 eV per atom and volumes by 1.5% on average. Its competing phases and elements may have used any of our builds. Put on one zero, their energies agreed within 0.13 meV per atom in nine of ten, but about one magnetic run in fifty ended in another state."}, "notes": ["A learned potential took the relaxation's first steps, and DFT finished it. No distortion of lower symmetry was looked for, except any that an order of spins or orbitals brings, so the crystal may be unstable against one.", "The hull is built from a list of measured and predicted phases of these elements, in the same method. Most of those were relaxed by a learned potential and then loosely by DFT, which in a few left the potential's cell as it was.", "In our tests the cohesive energies of 22 transition metals missed by 0.4 eV per atom on average, and a compound carries its elements' errors in proportion.", "The states at the Fermi level are averaged over about 0.1 eV.", "A label such as Y1 counts that element's sites, in the structure's order.", "The formation energy is relative to hcp Y (ferromagnetic in r²SCAN, unlike the real metal; the moments lower that metal by about 40 meV per Y atom), fcc Rh and tetragonal In.", "Our list of phases has no other structure of this formula, so none was compared."], "structure": {"cell": {"a": 3.426, "c": 11.345}, "sites": [["Y", "1a", 0, 0, 0], ["Y", "2g", 0, 0, 0.3007], ["Rh", "2h", 0.5, 0.5, 0.1532], ["In", "1d", 0.5, 0.5, 0.5]], "relaxed_in": "r²SCAN", "before_relaxation": {"source": "a calculated one from the Alexandria database", "space_group": "P4/mmm", "cell": {"a": 3.385, "c": 11.87}, "sites": [["Y", "1a", 0, 0, 0], ["Y", "2g", 0, 0, 0.2966], ["Rh", "2h", 0.5, 0.5, 0.1511], ["In", "1d", 0.5, 0.5, 0.5]]}}, "values": {"formation_energy_eV_per_atom": -0.785, "energy_above_hull_meV_per_atom": 29, "cohesive_energy_eV_per_atom": 5.06, "band_gap_eV": 0.0, "states_at_fermi_level_per_eV_per_atom": 0.48, "unenhanced_sommerfeld_coefficient_mJ_per_K2_per_mol_of_atoms": 1.14, "density_g_per_cm3": 7.32, "volume_Å3_per_atom": 22.19, "magnetic_order": "none", "dimensions_of_bonding": 3, "is_polar": false, "nearest_neighbours_Å": {"Y–Rh": 2.94, "Y–In": 3.31}, "neighbours": {"Y1": "8 Rh at 2.98 Å and 6 Y (2 at 3.41 and 4 at 3.43 Å)", "Y2": "4 Rh at 2.94 Å, 4 In at 3.31 Å and 5 Y (1 at 3.41 and 4 at 3.43 Å)", "Rh": "8 Y (4 at 2.94 and 4 at 2.98 Å) and 5 Rh (4 at 3.43 and 1 at 3.48 Å)", "In": "8 Y at 3.31 Å and 4 In at 3.43 Å"}, "shortest_distances_of_other_pairs_Å": {"Rh–In": 3.93}, "lowest_mixture_of_other_formulas": [{"formula": "YRh", "space_group": "Pm-3m", "share_of_atoms": 0.441, "formation_energy_eV_per_atom": -0.874, "structure_is_from": "the Materials Project"}, {"formula": "Y11Rh4In9", "space_group": "Cmmm", "share_of_atoms": 0.394, "formation_energy_eV_per_atom": -0.78, "structure_is_from": "Alexandria"}, {"formula": "Y21Rh10In4", "space_group": "I4/mcm", "share_of_atoms": 0.164, "formation_energy_eV_per_atom": -0.734, "structure_is_by_analogy": true}], "energy_above_that_mixture_meV_per_atom": 29}, "notes_on_the_results": {"notes": ["No lower state came from starting with parallel or opposed spins. The first, coarse run had moments, which died in the relaxation."]}, "run_times": {"relaxation_and_ground_state": ["The learned potential PET-MAD, first guess at the structure, which DFT may not use (6 atoms): 16 s on 4 vCPUs (AMD EPYC).", "r²SCAN single point, 11 runs: from 9 s (6 atoms, 256 k-points, light settings) to 38 s (12 atoms, 128 k-points, spin-polarised, light settings) on 4 vCPUs (Intel Xeon), summing to 3.7 min.", "r²SCAN relaxation, 3 runs (6 atoms): from 11 s (600 k-points, 5 steps) to 19 s (288 k-points, spin-polarised, 6 steps) on 16 vCPUs (Intel Xeon), summing to 45 s.", "r²SCAN single point with band energies (6 atoms, 324 k-points, bands at 175 k-points): 17 s on 4 vCPUs (Intel Xeon).", "Together these used 29 vCPU-minutes."]}}